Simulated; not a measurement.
{"formula": "FeCoNi3", "space_group": "Cmcm", "property": "magnetic ground state among collinear orders", "method": {"name": "r²SCAN", "program": "dft", "known_error": "On metals of V to Ni other than oxides and halides in our tests, it told rightly whether a magnet has a net moment or is an antiferromagnet in 82 of 96, made strong magnets' net moments 14% too large on average, and gave moments to 13 of 22 that have no magnetic order. Its competing phases and elements may have used any of our builds. Put on one zero, their energies agreed within 0.13 meV per atom in nine of ten, but about one magnetic run in fifty ended in another state."}, "notes": ["The moments are spins alone, and a site's is that within a sphere whose radius is about 0.4 of its atom's shortest bond.", "A label such as Ni1 counts that element's sites, in the structure's order.", "Moments that are too large can reverse the polarisation's sign, as they do in iron.", "r²SCAN puts the magnetic metals Cr, Fe and Co too low in energy beside many of their compounds, so one that has been made can seem unstable, most of all where that element is among its competing phases.", "In our tests r²SCAN made most magnetic metals' net moments too large, a few by over half. A weak moment can be several times too large, and even a large one may not be real."], "caution": "Some of these results are doubtful; see the notes after them.", "structure": {"cell": {"a": 3.563, "b": 17.365, "c": 3.497}, "sites": [["Fe", "4c", 0, 0.1496, 0.25], ["Co", "4c", 0, 0.9508, 0.25], ["Ni", "4c", 0, 0.3508, 0.25], ["Ni", "4c", 0, 0.5494, 0.25], ["Ni", "4c", 0, 0.7496, 0.25]], "relaxed_in": "r²SCAN", "starting_structure": "a calculated one from the Alexandria database"}, "values": {"magnetic_order": "ferromagnetic", "kind_of_order_is_decided_in_this_method": true, "net_moment_μB_per_formula_unit": 6.93, "magnetisation_T": 1.49, "site_moments_μB": {"Fe": 3.07, "Co": 1.97, "Ni1": 0.8, "Ni2": 0.78, "Ni3": 0.77}, "spin_polarisation_at_fermi_level_percent": -56, "list_of_orders": [{"order": "parallel spins", "energy_meV_per_magnetic_atom": 0}, {"order": "spins opposed in none of the Co–Co pairs at 2.44 Å, none of the Co–Fe pairs at 2.46 Å, none of the Fe–Fe pairs at 3.57 Å and all at 4.28 Å", "energy_meV_per_magnetic_atom": 38}, {"order": "spins opposed in all of the Co–Co pairs at 2.44 Å, none of the Co–Fe pairs at 2.46 Å, none of the Fe–Fe pairs at 3.57 Å and none at 4.28 Å", "energy_meV_per_magnetic_atom": 75}, {"order": "Co opposed to Fe (spins opposed in none of the Co–Co pairs at 2.44 Å, all of the Co–Fe pairs at 2.46 Å, none of the Fe–Fe pairs at 3.57 Å and none at 4.28 Å)", "energy_meV_per_magnetic_atom": 138}]}, "ground_state": {"method": "r²SCAN", "program": "dft", "energy_above_hull_meV_per_atom": 25}, "notes_on_the_results": {"notes": ["By their coarse meshes of k-points, the list's energies can be several meV off.", "The polarisation is averaged over about 0.1 eV, and is negative since it favours the minority spin.", "This is the lowest state found from 20 collinear starts. The list's distances and energies, per Fe or Co or Ni atom, are from rougher runs with fewer k-points, on the structure relaxed from parallel spins. With the two compared states relaxed and with the full k-points, the best other state lies 38 meV per Fe or Co or Ni atom higher. The list leaves out further states, from +113 up."]}}